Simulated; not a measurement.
{"series": "Capture at the levels of Zn_La in hexagonal La₂O₃", "what_changes": "the charge", "about": "These values are gathered from the members' own records, and the series may have further members that aren't given here. A pair of members is compared in the methods that have both. The methods disagree on it if two put it in opposite orders, each by more than any stated margin, and it's otherwise too close to tell if one is within that margin. Signs are counted likewise. A percentage is null where the mean size is within the margin. Agreement between methods doesn't show that they're right.", "quantities": [{"quantity": "the level above the valence band, in eV", "methods_and_checks": ["DFT, in supercells of 120 to 224 sites, with the screened hybrid HSE06, r²SCAN with 1/ε∞ of exact exchange (DD-r²SCAN), the middle-range hybrid HISS and plain r²SCAN. Each has its own band edges and its own curves, along the line between the two charges' minima. A small v is a vacancy. HSE06's levels passed their lab check, missing 55 measured ones, mostly in Si, Ge and GaN, by 0.13 eV on average (10% of the gap), while HISS's and r²SCAN's failed it. HSE06's differences within a host missed by 0.14 eV, nearly their own mean size, its only three in oxides were about 0.4 eV too shallow, and no gate oxide or silicon nitride was checked."], "members": [{"member": "(+2/+1)", "note": "Its own record has further notes. It's outside the gap in r²SCAN. The search for starts, in HSE06 or r²SCAN, met a state well under its own lowest Zn_La(+2), at this charge or another, in which the host had rearranged further or another defect had formed. That state wasn't taken as a start. The search for starts, in HSE06 or r²SCAN, met a state well under its own lowest Zn_La(+1), at this charge or another, in which the host had rearranged further or another defect had formed. That state wasn't taken as a start.", "HSE06": 0.53, "DD-r²SCAN": 1.06, "HISS": 1.08}, {"member": "(+1/0)", "note": "Its own record has further notes. The search for starts, in HSE06 or r²SCAN, met a state well under its own lowest Zn_La(+1), at this charge or another, in which the host had rearranged further or another defect had formed. That state wasn't taken as a start. The search for starts, in HSE06 or r²SCAN, met a state well under its own lowest Zn_La(0), at this charge or another, in which the host had rearranged further or another defect had formed. That state wasn't taken as a start.", "HSE06": 0.64, "DD-r²SCAN": 1.18, "HISS": 1.2}, {"member": "(0/-1)", "note": "Its own record has further notes. The search for starts, in HSE06 or r²SCAN, met a state well under its own lowest Zn_La(0), at this charge or another, in which the host had rearranged further or another defect had formed. That state wasn't taken as a start.", "HSE06": 0.76, "DD-r²SCAN": 1.31, "HISS": 1.33, "r²SCAN": 0.13}, {"member": "(-1/-2)", "note": "-2 is never the stable charge. Its own record has further notes.", "HSE06": 4.89, "DD-r²SCAN": 5.45, "HISS": 5.62, "r²SCAN": 4.18}, {"member": "(-2/-3)", "note": "-2 is never the stable charge.", "HSE06": 4.22, "DD-r²SCAN": 4.94, "HISS": 4.99, "r²SCAN": 3.64}], "agreement": {"margin": 0.03, "all methods": {"on_each_member's_sign": {"agree": 5, "disagree": 0}, "on_each_pair's_order": {"agree": 10, "disagree": 0}}, "DD-r²SCAN against HSE06": {"on_each_member's_sign": {"agree": 5, "disagree": 0}, "on_each_pair's_order": {"agree": 10, "disagree": 0}, "mean_difference": 0.58, "mean_absolute_difference_as_percent_of_the_mean_size": 26.3, "mean_absolute_difference_in_changes_between_members_as_percent_of_their_mean_size": 3.3}, "HISS against HSE06": {"on_each_member's_sign": {"agree": 5, "disagree": 0}, "on_each_pair's_order": {"agree": 10, "disagree": 0}, "mean_difference": 0.636, "mean_absolute_difference_as_percent_of_the_mean_size": 28.8, "mean_absolute_difference_in_changes_between_members_as_percent_of_their_mean_size": 5.0}, "r²SCAN against HSE06": {"on_each_member's_sign": {"disagree": 0}, "on_each_pair's_order": {"disagree": 0}, "mean_difference": -0.64, "mean_absolute_difference_as_percent_of_the_mean_size": 19.5, "mean_absolute_difference_in_changes_between_members_as_percent_of_their_mean_size": 3.1}}}, {"quantity": "the mean of the two charges' relaxation energies, in eV", "methods_and_checks": ["DFT, in supercells of 120 to 224 sites, with the screened hybrid HSE06, r²SCAN with 1/ε∞ of exact exchange (DD-r²SCAN), the middle-range hybrid HISS and plain r²SCAN. Each has its own band edges and its own curves, along the line between the two charges' minima. A small v is a vacancy. These missed their lab check: 20 in HSE06, mostly in GaN, were too large by 0.17 eV on average (53% of their mean), as an offset and not a factor, though changes within a host were good to 28%."], "members": [{"member": "(+2/+1)", "note": "Its own record has further notes. HSE06's and DD-r²SCAN's rest on an extended curve.", "HSE06": 1.03, "DD-r²SCAN": 1.1, "HISS": 1.16}, {"member": "(+1/0)", "note": "Its own record has further notes. HSE06's and DD-r²SCAN's rest on an extended curve.", "HSE06": 1.05, "DD-r²SCAN": 1.12, "HISS": 1.18}, {"member": "(0/-1)", "note": "Its own record has further notes. HSE06's and r²SCAN's rest on an extended curve.", "HSE06": 1.07, "DD-r²SCAN": 1.13, "HISS": 1.19}, {"member": "(-1/-2)", "note": "-2 is never the stable charge. Its own record has further notes. HSE06's, DD-r²SCAN's, HISS's and r²SCAN's rest on an extended curve."}, {"member": "(-2/-3)", "note": "-2 is never the stable charge.", "HSE06": 1.45, "DD-r²SCAN": 1.44, "HISS": 1.55}]}, {"quantity": "the classical barrier to capturing an electron, in eV, where the level is in the gap and the curves give one under 2.5", "methods_and_checks": ["DFT, in supercells of 120 to 224 sites, with the screened hybrid HSE06, r²SCAN with 1/ε∞ of exact exchange (DD-r²SCAN), the middle-range hybrid HISS and plain r²SCAN. Each has its own band edges and its own curves, along the line between the two charges' minima. A small v is a vacancy. These missed their lab check: half of 16 in HSE06 were 0.12 to 2.3 eV where the measured activation energy is under 0.09, so a high one doesn't show that the real capture is slow."], "members": [{"member": "(+2/+1)", "note": "Its own record has further notes. HSE06's is over 2.5."}, {"member": "(+1/0)", "note": "Its own record has further notes. HSE06's and HISS's rest on an extended curve."}, {"member": "(0/-1)", "note": "Its own record has further notes. HSE06's is over 2.5."}, {"member": "(-1/-2)", "note": "-2 is never the stable charge. Its own record has further notes. HSE06's, DD-r²SCAN's, HISS's and r²SCAN's rest on an extended curve."}, {"member": "(-2/-3)", "note": "-2 is never the stable charge. r²SCAN's rests on an extended curve.", "HSE06": 0.03, "DD-r²SCAN": 0.01, "HISS": 0.06, "r²SCAN": 0.09}]}, {"quantity": "the classical barrier to capturing a hole, in eV, where the level is in the gap and the curves give one under 2.5", "methods_and_checks": ["DFT, in supercells of 120 to 224 sites, with the screened hybrid HSE06, r²SCAN with 1/ε∞ of exact exchange (DD-r²SCAN), the middle-range hybrid HISS and plain r²SCAN. Each has its own band edges and its own curves, along the line between the two charges' minima. A small v is a vacancy. These missed their lab check: half of 16 in HSE06 were 0.12 to 2.3 eV where the measured activation energy is under 0.09, so a high one doesn't show that the real capture is slow."], "members": [{"member": "(+2/+1)", "note": "Its own record has further notes. HSE06's and DD-r²SCAN's rest on an extended curve.", "HSE06": 0.05, "DD-r²SCAN": 0.0, "HISS": 0.0}, {"member": "(+1/0)", "note": "Its own record has further notes. HSE06's, DD-r²SCAN's and HISS's rest on an extended curve.", "HSE06": 0.03, "DD-r²SCAN": 0.0, "HISS": 0.0}, {"member": "(0/-1)", "note": "Its own record has further notes. HSE06's, DD-r²SCAN's, HISS's and r²SCAN's rest on an extended curve.", "HSE06": 0.01, "DD-r²SCAN": 0.02, "HISS": 0.01}, {"member": "(-1/-2)", "note": "-2 is never the stable charge. Its own record has further notes. HSE06's is over 2.5."}, {"member": "(-2/-3)", "note": "-2 is never the stable charge."}]}]}